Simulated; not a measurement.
{"formula": "CrI2", "space_group": "C2/m", "property": "electronic permittivity and Born charges", "method": {"name": "HSE06 perturbation theory, with the ions held, on the structure from r²SCAN+U+rVV10 (U = 1 eV on Cr), in its magnetic order", "program": "dft", "known_error": "In our tests of HSE06 on 15 magnetic insulators, beside four in which it gave no value or didn't finish, the electronic permittivity was typically 6% from the measured one, and no crystal's mean error was much over 10%, except in two compounds of Eu, whose values were 20 and 51% too high, but no tested crystal was made of layers or chains."}, "notes": ["The indices and the reflectance, at normal incidence, hold well below the gap and above the vibrations, and the polarisability is by Clausius and Mossotti's relation. A single permittivity is a mean over directions, and the single index and the reflectance follow from the mean electronic permittivity. The principal indices are listed lowest first, and the birefringence is their spread.", "Tensors have x along a and y in the plane of a and b, and a Born tensor is that of the atom at its site's listed position, with a row for each direction of the field.", "The structure's stability wasn't tested in HSE06.", "The values leave out spin–orbit coupling.", "The remaining notes are on the crystal's structure and ground state.", "In our tests on five chlorides and bromides, the gap in r²SCAN with a U was up to 1.5 eV too narrow.", "r²SCAN+U+rVV10 can choose the wrong magnetic order, or give one to a crystal that really has none."], "caution": "Some of these results are doubtful; see the notes after them.", "values": {"electronic_permittivity": 4.58, "refractive_index": 2.14, "principal_refractive_indices": [1.993, 2.13, 2.288], "birefringence": 0.295, "reflectance_below_the_gap": 0.132, "electronic_polarisability_Å3_per_formula_unit": 13.2, "electronic_permittivity_tensor": [[4.48, 0, 0.17], [0, 5.24, 0], [0.17, 0, 4.03]], "born_charges_e": [{"site": "Cr", "mean": 1.75, "tensor": [[1.85, 0, 0.01], [0, 2.32, 0], [0.09, 0, 1.09]]}, {"site": "I", "mean": -0.88, "tensor": [[-0.92, 0, -0.01], [0, -1.16, 0], [-0.05, 0, -0.55]]}]}, "structure": {"cell": {"a": 7.546, "b": 3.946, "c": 7.519, "beta": 115.26}, "sites": [["Cr", "2a", 0, 0, 0], ["I", "4i", 0.2662, 0, 0.7567]], "relaxed_in": "r²SCAN+U+rVV10 (U = 1 eV on Cr)", "starting_structure": "a calculated one from the Materials Project"}, "ground_state": {"method": "r²SCAN+U+rVV10", "program": "dft", "energy_above_hull_meV_per_atom": 0, "magnetic_order": "antiferromagnetic"}, "notes_on_the_results": {"notes": ["Light that passes straight through the layers has indices of 2.116 and 2.288, which differ by 0.172.", "Where the gap without exact exchange is narrow or closed, as it is here, HSE06's electronic permittivity can be far off.", "The remaining notes are on the crystal's structure and ground state.", "The lowest calculated mixture of competing phases rests on the fitted energy of Cr, with which that metal's compounds are usually off by 0.1 eV for each of its atoms, and seldom by over 0.3. Alloys and other metal-rich compounds of Cr are left out in r²SCAN+U+rVV10, and one of them might lower the mixture."]}, "run_times": {"this_property": ["HSE06 single point (6 atoms, 48 k-points, spin-polarised): 2.4 min on 16 vCPUs (Intel Xeon).", "HSE06 DFPT permittivity and Born charges with their ground state (6 atoms, 48 k-points, further k-points of its own for the field's response, spin-polarised): 6.4 min on 32 vCPUs (Intel Xeon).", "Together these used 4.0 vCPU-hours."]}}